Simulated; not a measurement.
{"title": "Co-reactant's ligand exchange, on GaN(10-10), with one NH₂ on each top Ga and one H on each top N: first GaMe₃ binds at N–H and loses Me as CH₄; and in this step NH₃ replaces the grafted group's Me with NH₂, releasing CH₄", "sort": "co-reactant's ligand exchange", "process": "Steps of this sort occur in a co-reactant's half-cycle of atomic layer deposition. These molecules and this surface are one of many combinations that were calculated for comparison, and need not be a working process.", "equation": "N–GaMe₂* + NH₃ → N–GaMe(NH₂)* + CH₄", "notation": "A star marks what is bound to the surface. The atoms before a grafted atom count the surface's hydrogens that its ligands have taken, and it may be bonded to more. Me is methyl.", "surface": "GaN(10-10), with one NH₂ on each top Ga and one H on each top N, carrying the product of N–H* + GaMe₃ → N–GaMe₂* + CH₄. Its Ga atom is bonded to one N and one NH₂ of the face's own", "molecules": ["GaMe₃, trimethylgallium (TMGa)", "NH₃, ammonia", "CH₄, methane"], "series": [{"series": "on several surfaces: first GaMe₃ binds at X–H and loses Me as CH₄; and in this step NH₃ replaces the grafted group's Me with NH₂, releasing CH₄", "what_changes": "the surface", "here": "GaN(10-10), with one NH₂ on each top Ga and one H on each top N"}, {"series": "on GaN(10-10), with one NH₂ on each top Ga and one H on each top N: first GaL₃ binds at N–H and loses L as HL; and in this step NH₃ replaces the grafted group's L with NH₂, releasing HL", "what_changes": "the ligand L", "here": "Me"}, {"series": "on GaN(10-10), with one NH₂ on each top Ga and one H on each top N: first GaMe₃ binds at N–H and loses Me as CH₄; and in this step HY replaces the grafted group's Me with Y, releasing CH₄", "what_changes": "the molecule HY", "here": "NH₃"}, {"series": "on GaN(10-10), with one NH₂ on each top Ga and one H on each top N: first GaMe₃ binds at N–H and loses Me as CH₄; and in this step NH₃ replaces the grafted group's Me with NH₂, releasing CH₄, with or without a helper, whose own adsorption counts in energies from the gas", "what_changes": "the helping molecule", "here": "none"}], "method": {"slab": "The slab was cut from the bulk crystal, with 4 bilayers and the same ending on its back. That and the lowest 2 bilayers are held. The best arrangements from annealing with the learned potential PET-MAD-S were at most 0.01 eV lower in DFT. The cell has r²SCAN+rVV10's own lattice constants. For this record DFT relaxed all but the 72 held atoms of the slab's 152 (Ga₄₉C₂H₄₁N₆₀), in a periodic cell of 10.85 by 10.35 Å at 118° (0.99 nm²) that is 30 Å high.", "dft": "Plane-wave PAW DFT in our DFT code, with a cutoff of 510 eV (around which the plane waves fade out), the Γ point alone, Gaussian smearing of 0.01 eV and a dipole correction. Each gas is one molecule in a box, at the same cutoff. Structures were converged on r²SCAN+rVV10's own forces, to 0.03 eV/Å unless a doubt says otherwise, by our optimiser, in which a learned potential only chooses the next point. Each energy is then a single point with a search for lower electronic states, magnetic ones included. The values in HSE06-D3(BJ), rev-vdW-DF2, RPBE and ωB97M-V are such single points on r²SCAN+rVV10's structures, and not those methods' own minima or saddles. RPBE has no dispersion term, so can put a state that dispersion binds, as it does a large adsorbed molecule, far too high.", "search": "Paths were searched with the potential PET-MAD (PET-MAD-S 1.6, learned from r²SCAN without spin), with D3(BJ) added. From 8 choices of reacting atoms it relaxed 219 poses with the bonds half made, tried to climb from 34 of them to saddles, and drove the bonds from 20 other starts, and found 22 paths, repeats included. The choices were of these sorts: at the grafted Ga, with the molecule's hydrogen going straight to the Me; at the grafted Ga, with the molecule's proton passed on by an NH₂ bonded to one Ga; at the grafted Ga, with the molecule's proton passed on by an NH bonded to three Ga; at the grafted Ga, with the molecule's proton passed on by an NH₂ bonded to two Ga. A second learned potential made 147 further searches for saddles and relaxed 200 poses of the adsorbed gas. 7 of the lowest paths were then tried in DFT. The record gives one that runs downhill from the gas if there is one, and otherwise the lowest, preferring those without side reactions. Each saddle has a negative curvature in DFT, and was followed down on both sides. A lower path, or another reaction altogether, may exist. Any barrier between the gas and the path's start wasn't searched for in DFT.", "zero_point_terms": "They are harmonic, from the vibrations of 18 atoms at and around the reacting bonds, with all the others held. Each is for r²SCAN+rVV10's own states, and needn't suit a method whose value is between others.", "warnings": "The optimiser's points go through the program's interface for dynamics, which can warn of a trajectory's energy whenever the search jumps to an unrelated structure. A real change of electronic state at a given structure shows against its single point, and is then listed as a doubt."}, "known_errors": ["This sort of step missed our check against measurements. Against 4 measured apparent activation energies, of silanes with silica's OH and of water with Al–CH₃, with zero-point terms added, r²SCAN+rVV10 was off by 0.27 eV on average (31% of their mean size), and too low in 2. On the same structures the error was 0.26 eV (30%) in HSE06-D3(BJ), 0.28 eV (33%) in rev-vdW-DF2, 0.48 eV (56%) in RPBE. Of 5 differences over 0.3 eV between those cases, r²SCAN+rVV10 had the right sign in 3, and was off by 0.45 eV (55%) on average. One reference was measured in supercritical CO₂, and one is our slope through two measured rates. No barrier of a metal precursor, or on a nitride, was checked. As a rough test of energies, one molecule's ligand exchanges in r²SCAN+rVV10 released this share of a whole cycle's measured heat, which includes the film's condensation: 72% for Al₂O₃.", "In 97 random steps of this kind, searched with one potential, a second search with twice the tries found a path more than 0.1 eV lower, or one with no barrier, in 16, where barriers averaged 0.9 eV. Three slower ones hadn't ended, and neither search can find a mechanism that wasn't among its routes.", "On our structures, mostly of non-metals, VASP's single points repeated 133 of r²SCAN+rVV10's barriers to 0.008 eV on average (1% of their mean size), and 159 reaction energies to 0.012 eV (1%). A finer k-mesh moved such values by under 0.01 eV on average (under 1%), and by 0.17 eV at most.", "Energies are electronic ones, extrapolated to no smearing, with no zero-point, thermal or entropy terms and no spin–orbit coupling. They hold for this slab and coverage, and the slab's size wasn't varied for this case."], "reacting_bonds": {"site_and_mechanism": "at the grafted Ga, with the molecule's proton passed on by an NH₂ bonded to two Ga", "bonds_to_form": ["Ga144–N153", "H154–N106", "H107–C149"], "bonds_to_break": ["N153–H154", "N106–H107", "Ga144–C149"]}, "outcome": "Three saddles were found on the path.", "values": [{"quantity": "barrier", "definition": "The energy of saddle 1 less that of the adsorbed complex. It's the path's largest rise from a minimum to a later saddle. The path itself starts 0.06 eV above the latter, and no barrier between those two was calculated.", "eV": {"r²SCAN+rVV10": 2.04, "HSE06-D3(BJ)": 2.13, "rev-vdW-DF2": 1.98, "RPBE": 2.03, "ωB97M-V": 2.22}, "agreement": "The slab's 4 methods with dispersion span 0.24 eV, or 12% of r²SCAN+rVV10's value.", "zero_point_term_to_add_eV": {"r²SCAN+rVV10": -0.16}}, {"quantity": "saddle's energy from the gas", "definition": "The energy of saddle 1 less that of the reactants apart. It's negative where the saddle lies below the gas's level.", "eV": {"r²SCAN+rVV10": 1.56, "HSE06-D3(BJ)": 1.65, "rev-vdW-DF2": 1.56, "RPBE": 1.95, "ωB97M-V": 1.75}, "agreement": "The slab's 4 methods with dispersion agree on the sign, and span 0.19 eV, or 12% of r²SCAN+rVV10's value. RPBE, without dispersion, has the same sign as r²SCAN+rVV10.", "zero_point_term_to_add_eV": {"r²SCAN+rVV10": -0.08}}, {"quantity": "reverse barrier", "definition": "The energy of saddle 1 less that of the path's end. It's the largest such rise on the way back from the path's end.", "eV": {"r²SCAN+rVV10": 1.92, "HSE06-D3(BJ)": 1.94, "rev-vdW-DF2": 1.91, "RPBE": 2.31, "ωB97M-V": 2.04}, "agreement": "The slab's 4 methods with dispersion span 0.13 eV, or 7% of r²SCAN+rVV10's value.", "zero_point_term_to_add_eV": {"r²SCAN+rVV10": -0.12}}, {"quantity": "adsorption energy", "definition": "The energy of the adsorbed complex less that of the reactants apart. It's negative where the gas binds, before it reacts. Only places near the reacting sites were searched.", "eV": {"r²SCAN+rVV10": -0.48, "HSE06-D3(BJ)": -0.48, "rev-vdW-DF2": -0.42, "RPBE": -0.08, "ωB97M-V": -0.47}, "agreement": "The slab's 4 methods with dispersion agree on the sign, and span 0.06 eV, or 12% of r²SCAN+rVV10's value. RPBE, without dispersion, has the same sign as r²SCAN+rVV10.", "zero_point_term_to_add_eV": {"r²SCAN+rVV10": 0.08}}, {"quantity": "reaction energy", "definition": "The energy of the products apart less that of the reactants apart. It's negative where the step releases energy. The surface after was relaxed from this path's end, and may not be in its lowest form.", "eV": {"r²SCAN+rVV10": -0.1, "HSE06-D3(BJ)": -0.04, "rev-vdW-DF2": -0.15, "RPBE": -0.54, "ωB97M-V": -0.03}, "agreement": "The slab's 4 methods with dispersion agree on the sign, and span 0.12 eV. RPBE, without dispersion, has the same sign as r²SCAN+rVV10.", "zero_point_term_to_add_eV": {"r²SCAN+rVV10": -0.01}}, {"quantity": "reaction energy to the lowest product found", "definition": "The same equation's energy, to the lowest product of a separate search over sites and conformers, which a learned potential proposed and DFT relaxed. No path to that product was calculated. This case's series take this value. Its route or site, before it relaxed: at the grafted Ga, with the molecule's proton passed on by an NH₂ bonded to two Ga. In it N106 is bonded to H154, H108, Ga88 and Ga144; Ga144 is bonded to N153, N93, C145 and N106; N153 is bonded to H156, H155 and Ga144; H154 is bonded to N106.", "eV": {"r²SCAN+rVV10": -0.78, "HSE06-D3(BJ)": -0.74, "rev-vdW-DF2": -0.73, "RPBE": -0.71, "ωB97M-V": -0.74}, "agreement": "The slab's 4 methods with dispersion agree on the sign, and span 0.05 eV, or 6% of r²SCAN+rVV10's value. RPBE, without dispersion, has the same sign as r²SCAN+rVV10."}, {"quantity": "reaction energy before anything leaves", "definition": "The energy of the path's end less that of the reactants apart.", "eV": {"r²SCAN+rVV10": -0.36, "HSE06-D3(BJ)": -0.29, "rev-vdW-DF2": -0.35, "RPBE": -0.36, "ωB97M-V": -0.29}, "agreement": "The slab's 4 methods with dispersion agree on the sign, and span 0.07 eV, or 19% of r²SCAN+rVV10's value. RPBE, without dispersion, has the same sign as r²SCAN+rVV10.", "zero_point_term_to_add_eV": {"r²SCAN+rVV10": 0.04}}, {"quantity": "desorption energy of what leaves", "definition": "The energy of the products apart less that of the path's end. It includes the surface's relaxation afterwards, and no barrier to it was searched for.", "eV": {"r²SCAN+rVV10": 0.25, "HSE06-D3(BJ)": 0.25, "rev-vdW-DF2": 0.2, "RPBE": -0.18, "ωB97M-V": 0.27}, "agreement": "The slab's 4 methods with dispersion agree on the sign, and span 0.07 eV, or 28% of r²SCAN+rVV10's value. RPBE, without dispersion, has the opposite sign to r²SCAN+rVV10.", "zero_point_term_to_add_eV": {"r²SCAN+rVV10": -0.06}}], "rate_constants": {"about": "log₁₀ of rates in s⁻¹ over one saddle at one site, by harmonic transition-state theory. Each takes its method's energies, and r²SCAN+rVV10's quantum vibrations of the atoms that the zero-point terms cover, with those under 50 cm⁻¹ raised to that. The spread is that of the methods with dispersion. It isn't the whole error, since tunnelling, other paths, anharmonic motion and the other atoms' entropy are left out. None is given where a barrier is too low for the theory, or from a molecule that the method binds by under 3kT. They haven't been checked against measurements, and aren't rates of growth or etching.", "tables": [{"of": "From the gas over saddle 1. It's for a free site and an ideal gas at 1 Torr, and holds while adsorbed molecules mostly desorb again. None is given where they would mostly fill the site.", "rates": [{"celsius": 100, "log10_per_second": {"r²SCAN+rVV10": -17.0, "HSE06-D3(BJ)": -18.1, "rev-vdW-DF2": -16.8, "RPBE": -22.2, "ωB97M-V": -19.4}, "spread_in_decades": 2.6}, {"celsius": 200, "log10_per_second": {"r²SCAN+rVV10": -12.6, "HSE06-D3(BJ)": -13.5, "rev-vdW-DF2": -12.5, "RPBE": -16.7, "ωB97M-V": -14.6}, "spread_in_decades": 2.1}, {"celsius": 300, "log10_per_second": {"r²SCAN+rVV10": -9.7, "HSE06-D3(BJ)": -10.5, "rev-vdW-DF2": -9.7, "RPBE": -13.1, "ωB97M-V": -11.4}, "spread_in_decades": 1.7}, {"celsius": 400, "log10_per_second": {"r²SCAN+rVV10": -7.7, "HSE06-D3(BJ)": -8.3, "rev-vdW-DF2": -7.6, "RPBE": -10.6, "ωB97M-V": -9.1}, "spread_in_decades": 1.5}]}, {"of": "From the adsorbed complex over saddle 1. The molecule can desorb instead, so this doesn't rank gases by how readily they react.", "rates": [{"celsius": 100, "log10_per_second": {"r²SCAN+rVV10": -12.6, "HSE06-D3(BJ)": -13.8, "rev-vdW-DF2": -11.7, "RPBE": null, "ωB97M-V": -14.9}, "spread_in_decades": 3.2}, {"celsius": 200, "log10_per_second": {"r²SCAN+rVV10": -7.1, "HSE06-D3(BJ)": -8.0, "rev-vdW-DF2": -6.4, "RPBE": null, "ωB97M-V": -8.9}, "spread_in_decades": 2.5}, {"celsius": 300, "log10_per_second": {"r²SCAN+rVV10": -3.5, "HSE06-D3(BJ)": -4.3, "rev-vdW-DF2": -3.0, "RPBE": null, "ωB97M-V": -5.0}, "spread_in_decades": 2.0}, {"celsius": 400, "log10_per_second": {"r²SCAN+rVV10": -1.0, "HSE06-D3(BJ)": -1.7, "rev-vdW-DF2": -0.5, "RPBE": null, "ωB97M-V": -2.3}, "spread_in_decades": 1.8}]}, {"of": "Backwards from the path's end over saddle 1. The molecule can desorb instead, so this doesn't rank gases by how readily they react.", "rates": [{"celsius": 100, "log10_per_second": {"r²SCAN+rVV10": -12.4, "HSE06-D3(BJ)": -12.6, "rev-vdW-DF2": -12.1, "RPBE": null, "ωB97M-V": -14.0}, "spread_in_decades": 1.9}, {"celsius": 200, "log10_per_second": {"r²SCAN+rVV10": -7.2, "HSE06-D3(BJ)": -7.4, "rev-vdW-DF2": -7.0, "RPBE": null, "ωB97M-V": -8.5}, "spread_in_decades": 1.5}, {"celsius": 300, "log10_per_second": {"r²SCAN+rVV10": -3.8, "HSE06-D3(BJ)": -4.0, "rev-vdW-DF2": null, "RPBE": null, "ωB97M-V": -4.9}}, {"celsius": 400, "log10_per_second": {"r²SCAN+rVV10": -1.4, "HSE06-D3(BJ)": -1.6, "rev-vdW-DF2": null, "RPBE": null, "ωB97M-V": -2.3}}]}]}, "notes": ["Where two minima follow each other on the path, the saddle between them wasn't located. They can differ in conformation or in bonding."], "states": {"about": "All of these are r²SCAN+rVV10's, unless a key names another method. An atom's number is its place in the cell, and a bonded neighbour is any atom within about 1.3 times the sum of the covalent radii, which at a saddle can be a mere contact. Energies count from the surface before the step, with any arriving gas far away. An imaginary wavenumber is from DFT's curvature along a direction that the optimiser's model gave, so its size is a lower limit. Stiff vibrations are the harmonic ones above 1300 cm⁻¹, of the atoms around the reacting bonds alone. A slab's gap and edges are those of the whole thin slab at its k-points, surface states and underside included, so they aren't the material's own. Where a molecule has no bound empty level, its LUMO is a state of its box. The dipole is the whole cell's, and is positive where its positive end is on top.", "in_order": [{"state": "the surface before the step", "is": "a minimum", "lengths_Å": {"H107–C149": 3.18, "N106–H107": 1.02, "Ga144–C149": 2.0}, "bonded_neighbours_Å": {"N106": "H107 1.02, H108 1.04, Ga88 1.93, Ga144 2.03", "H107": "N106 1.02", "Ga144": "C145 1.99, C149 2.00, N93 2.00, N106 2.03", "C149": "H150 1.09, H151 1.09, H152 1.10, Ga144 2.00"}, "bader_charges_e": {"N106": -1.36, "H107": 0.37, "Ga144": 1.47, "C149": -0.41}, "gap_eV": {"r²SCAN+rVV10": 2.59, "HSE06-D3(BJ)": 3.58}, "band_edges_from_the_vacuum_eV": {"r²SCAN+rVV10": {"highest_filled": -5.16, "lowest_empty": -2.57}, "HSE06-D3(BJ)": {"highest_filled": -5.8, "lowest_empty": -2.22}}, "dipole_e_Å": 0.27}, {"state": "the arriving gas", "is": "a molecule of NH₃", "lengths_Å": {"N153–H154": 1.01}, "stiff_vibrations_per_cm": [1669, 1671, 3472, 3592, 3593], "bonded_neighbours_Å": {"N153": "H155 1.01, H154 1.01, H156 1.01", "H154": "N153 1.01"}, "bader_charges_e": {"N153": -1.05, "H154": 0.35}, "homo_lumo_gap_eV": {"r²SCAN+rVV10": 6.23, "HSE06-D3(BJ)": 6.76}}, {"state": "the adsorbed complex", "is": "a minimum off the path, the lowest that was found with the gas whole, which may lie at another site", "energy_eV": -0.48, "lengths_Å": {"N153–H154": 1.01, "H155–N103": 2.23, "N153–H102": 2.29}, "bonded_neighbours_Å": {"H102": "N100 1.02", "N103": "H105 1.02, H104 1.02, Ga87 1.91", "N153": "H154 1.01, H156 1.02, H155 1.02", "H154": "N153 1.01", "H155": "N153 1.02"}, "bader_charges_e": {"H102": 0.38, "N103": -1.3, "N153": -1.11, "H154": 0.35, "H155": 0.4, "sum over the atoms from the gas": 0.0}, "gap_eV": {"r²SCAN+rVV10": 2.59, "HSE06-D3(BJ)": 3.58}, "dipole_e_Å": 0.35}, {"state": "the path's start", "is": "a minimum", "energy_eV": -0.41, "lengths_Å": {"Ga144–N153": 5.28, "H154–N106": 4.36, "H107–C149": 3.19, "N153–H154": 1.02, "N106–H107": 1.02, "Ga144–C149": 2.0}}, {"state": "saddle 1", "is": "a saddle", "energy_eV": 1.56, "lengths_Å": {"Ga144–N153": 4.76, "H154–N106": 4.07, "H107–C149": 1.44, "N153–H154": 1.02, "N106–H107": 1.37, "Ga144–C149": 2.25}, "angles_deg": {"H154–N153–Ga144": 131, "C149–Ga144–N153": 96, "N153–H154–N106": 39, "H107–N106–H154": 136, "N106–H107–C149": 160, "Ga144–C149–H107": 54}, "imaginary_wavenumber_per_cm": 1550, "bonded_neighbours_Å": {"N106": "H108 1.02, Ga88 1.90, Ga144 1.95", "H107": "Ga144 1.82", "Ga144": "H107 1.82, N93 1.94, N106 1.95, C145 1.96, C149 2.25", "C149": "H151 1.09, H152 1.09, H150 1.10, Ga144 2.25", "N153": "H156 1.01, H155 1.02, H154 1.02", "H154": "N153 1.02"}, "bader_charges_e": {"N106": -1.45, "H107": 0.36, "Ga144": 1.53, "C149": -0.46, "N153": -1.1, "H154": 0.38}, "gap_eV": {"r²SCAN+rVV10": 2.59, "HSE06-D3(BJ)": 3.58}, "dipole_e_Å": 0.44}, {"state": "intermediate 1", "is": "a minimum", "energy_eV": 0.03, "lengths_Å": {"Ga144–N153": 4.63, "H154–N106": 4.16, "H107–C149": 1.09, "N153–H154": 1.02, "N106–H107": 3.23, "Ga144–C149": 3.47}}, {"state": "saddle 2", "is": "a saddle", "energy_eV": 0.72, "lengths_Å": {"Ga144–N153": 2.74, "H154–N106": 3.44, "H107–C149": 1.09, "N153–H154": 1.01, "N106–H107": 3.41, "Ga144–C149": 3.77}, "angles_deg": {"H154–N153–Ga144": 127, "C149–Ga144–N153": 85, "N153–H154–N106": 62, "H107–N106–H154": 78, "N106–H107–C149": 104, "Ga144–C149–H107": 65}, "imaginary_wavenumber_per_cm": 93, "bonded_neighbours_Å": {"N106": "H108 1.02, Ga144 1.83, Ga88 1.89", "H107": "C149 1.09", "Ga144": "N106 1.83, N112 2.09, C145 1.94", "C149": "H152 1.09, H107 1.09, H151 1.09, H150 1.09", "N153": "H156 1.01, H155 1.01, H154 1.01", "H154": "N153 1.01"}, "bader_charges_e": {"N106": -1.42, "H107": -0.02, "Ga144": 1.53, "C149": 0.0, "N153": -1.07, "H154": 0.37}, "gap_eV": {"r²SCAN+rVV10": 2.49, "HSE06-D3(BJ)": 3.41}, "dipole_e_Å": 0.97, "other_bonds_since_the_reactants": "N112–Ga144 formed, and N93–Ga144 parted"}, {"state": "intermediate 2", "is": "a minimum", "energy_eV": 0.45, "lengths_Å": {"Ga144–N153": 2.17, "H154–N106": 3.16, "H107–C149": 1.09, "N153–H154": 1.02, "N106–H107": 3.37, "Ga144–C149": 3.94}, "other_bonds_since_the_reactants": "N112–Ga144 formed, and N93–Ga144 parted"}, {"state": "intermediate 3", "is": "a minimum", "energy_eV": 0.45, "lengths_Å": {"Ga144–N153": 2.18, "H154–N106": 3.04, "H107–C149": 1.09, "N153–H154": 1.01, "N106–H107": 3.39, "Ga144–C149": 3.93}, "other_bonds_since_the_reactants": "N112–Ga144 formed, and N93–Ga144 parted"}, {"state": "saddle 3", "is": "a saddle", "energy_eV": 1.29, "lengths_Å": {"Ga144–N153": 2.02, "H154–N106": 1.33, "H107–C149": 1.09, "N153–H154": 1.33, "N106–H107": 3.37, "Ga144–C149": 3.91}, "angles_deg": {"H154–N153–Ga144": 71, "C149–Ga144–N153": 72, "N153–H154–N106": 134, "H107–N106–H154": 45, "N106–H107–C149": 109, "Ga144–C149–H107": 55}, "imaginary_wavenumber_per_cm": 1386, "bonded_neighbours_Å": {"N106": "H108 1.03, H154 1.33, Ga88 1.93, Ga144 1.94", "H107": "C149 1.09", "Ga144": "N106 1.94, N112 1.97, N153 2.02, C145 1.94", "C149": "H152 1.09, H107 1.09, H151 1.09, H150 1.09", "N153": "H155 1.01, H156 1.01, H154 1.33, Ga144 2.02", "H154": "N153 1.33, N106 1.33"}, "bader_charges_e": {"N106": -1.4, "H107": -0.02, "Ga144": 1.57, "C149": -0.01, "N153": -1.25, "H154": 0.49}, "gap_eV": {"r²SCAN+rVV10": 2.51, "HSE06-D3(BJ)": 3.45}, "dipole_e_Å": 0.79, "other_bonds_since_the_reactants": "N112–Ga144 formed, and N93–Ga144 parted"}, {"state": "the path's end", "is": "a minimum", "energy_eV": -0.36, "lengths_Å": {"Ga144–N153": 1.86, "H154–N106": 1.04, "H107–C149": 1.09, "N153–H154": 3.71, "N106–H107": 3.15, "Ga144–C149": 4.08}, "bonded_neighbours_Å": {"N106": "H108 1.02, H154 1.04, Ga88 1.95, Ga144 1.99", "H107": "C149 1.09", "Ga144": "N153 1.86, N106 1.99, N112 2.01, C145 1.96", "C149": "H151 1.09, H107 1.09, H152 1.09, H150 1.09", "N153": "H155 1.01, H156 1.01, Ga144 1.86", "H154": "N106 1.04"}, "bader_charges_e": {"N106": -1.35, "H107": 0.01, "Ga144": 1.6, "C149": -0.02, "N153": -1.3, "H154": 0.43}, "gap_eV": {"r²SCAN+rVV10": 2.55, "HSE06-D3(BJ)": 3.54}, "dipole_e_Å": 0.37, "other_bonds_since_the_reactants": "N112–Ga144 formed, and N93–Ga144 parted"}, {"state": "the surface after the step", "is": "a minimum", "lengths_Å": {"Ga144–N153": 1.86, "H154–N106": 1.04, "N153–H154": 3.73}, "bonded_neighbours_Å": {"N106": "H108 1.02, H154 1.04, Ga88 1.96, Ga144 2.00", "Ga144": "N153 1.86, N106 2.00, N112 2.01, C145 1.96", "N153": "H155 1.01, H156 1.01, Ga144 1.86", "H154": "N106 1.04"}, "bader_charges_e": {"N106": -1.35, "Ga144": 1.6, "N153": -1.3, "H154": 0.43}, "gap_eV": {"r²SCAN+rVV10": 2.54, "HSE06-D3(BJ)": 3.52}, "band_edges_from_the_vacuum_eV": {"r²SCAN+rVV10": {"highest_filled": -5.01, "lowest_empty": -2.47}, "HSE06-D3(BJ)": {"highest_filled": -5.63, "lowest_empty": -2.11}}, "dipole_e_Å": 0.35, "other_bonds_since_the_reactants": "N112–Ga144 formed, and N93–Ga144 parted"}, {"state": "the leaving gas", "is": "a molecule of CH₄", "lengths_Å": {"H107–C149": 1.09}, "bonded_neighbours_Å": {"H107": "C149 1.09", "C149": "H152 1.09, H151 1.09, H150 1.09, H107 1.09"}, "bader_charges_e": {"H107": -0.01, "C149": 0.02}, "homo_lumo_gap_eV": {"r²SCAN+rVV10": 9.74, "HSE06-D3(BJ)": 10.18}}]}, "structures": {"about": "Positions in Å of the reacting groups and the atoms that hold them, with the vacuum along +z. The slab is periodic in its plane, so two bonded atoms may be printed a cell apart. The minima and saddles are r²SCAN+rVV10's.", "the path's start": "Ga88 2.97 4.54 17.53; N93 4.49 1.70 17.62; N106 3.41 4.01 19.34; H107 2.62 4.13 19.97; H108 4.17 4.63 19.66; N112 5.98 5.58 19.37; Ga144 4.26 2.17 19.55; C145 5.84 2.49 20.70; C149 3.04 1.04 20.66; H150 3.66 0.32 21.20; H151 2.60 1.69 21.43; H152 2.21 0.48 20.22; N153 3.72 7.24 20.89; H154 3.78 8.19 20.51; H155 2.73 7.01 20.88; H156 3.99 7.29 21.87", "saddle 1": "Ga88 2.95 4.52 17.60; N93 4.53 1.72 17.61; N106 3.21 3.86 19.36; H107 2.84 2.70 19.98; H108 3.41 4.62 20.01; N112 6.14 5.35 19.29; Ga144 4.55 2.44 19.41; C145 5.94 2.44 20.78; C149 2.92 1.40 20.58; H150 3.32 0.45 20.20; H151 3.22 1.51 21.62; H152 1.84 1.29 20.53; N153 3.46 6.84 20.86; H154 3.71 7.75 20.47; H155 2.45 6.81 20.86; H156 3.75 6.86 21.83", "saddle 2": "Ga88 2.93 4.52 17.55; N93 4.53 1.78 17.65; N106 3.12 4.08 19.38; H107 2.76 1.69 21.78; H108 2.91 4.91 19.93; N112 5.93 5.26 19.30; Ga144 4.83 3.53 19.73; C145 5.90 2.35 20.84; C149 2.77 0.75 21.23; H150 3.24 0.92 20.26; H151 3.33 0.00 21.79; H152 1.75 0.43 21.07; N153 4.38 4.82 22.10; H154 4.05 5.77 22.22; H155 3.59 4.21 22.31; H156 5.08 4.65 22.81", "saddle 3": "Ga88 2.95 4.52 17.58; N93 4.49 1.70 17.55; N106 3.30 4.57 19.48; H107 2.98 2.00 21.63; H108 3.20 5.59 19.55; N112 6.05 5.83 19.48; Ga144 5.06 4.32 20.26; C145 6.11 2.73 20.61; C149 3.06 1.06 21.08; H150 3.47 1.26 20.09; H151 3.70 0.38 21.63; H152 2.06 0.65 20.98; N153 3.88 4.70 21.85; H154 3.12 4.45 20.79; H155 3.91 4.07 22.65; H156 3.73 5.64 22.20", "the path's end": "Ga88 2.98 4.54 17.52; N93 4.48 1.70 17.55; N106 3.48 3.90 19.30; H107 3.14 1.93 21.73; H108 2.67 3.86 19.91; N112 5.99 5.81 19.43; Ga144 4.96 4.46 20.51; C145 6.14 2.95 20.93; C149 3.04 0.94 21.28; H150 3.41 0.97 20.25; H151 3.63 0.23 21.86; H152 2.00 0.64 21.30; N153 4.00 5.32 21.86; H154 3.73 2.93 19.04; H155 4.48 5.49 22.73; H156 3.50 6.16 21.61"}, "run_times": ["search for the lowest product with the learned potential PET-MAD and D3(BJ), 2 runs (156 to 157 atoms): 668 to 835 s each on 16 vCPUs (AMD EPYC).", "first guesses at the step's saddles with the learned potential PET-MAD and D3(BJ), 2 runs (156 to 157 atoms): 319 to 503 s each on 16 vCPUs (AMD EPYC, Intel Xeon).", "relaxations with a learned potential, and not DFT, 3 runs (151 to 156 atoms): 48 to 74 s each on one shared H100.", "checks of the proposed structures with the learned potential PET-MAD and D3(BJ), 3 runs (156 to 157 atoms): 44 to 338 s each on 8 vCPUs (AMD EPYC, Intel Xeon).", "r²SCAN+rVV10 relaxation in our DFT code, with the learned potential PET-MAD choosing the steps, 15 runs (144 to 156 atoms): 35 to 98 s each on 16 vCPUs (AMD EPYC).", "r²SCAN+rVV10 single point in our DFT code, with a search for lower electronic states, 23 runs (144 to 156 atoms): 39 to 90 s each on 16 vCPUs (AMD EPYC).", "r²SCAN+rVV10 relaxation of a molecule in our DFT code, with the learned potential PET-MAD choosing the steps, 4 runs (4 to 13 atoms): 14 to 31 s each on 8 vCPUs (AMD EPYC).", "r²SCAN+rVV10 single point of a molecule in our DFT code, with a search for lower electronic states, 4 runs (4 to 13 atoms): 14 to 27 s each on 8 vCPUs (AMD EPYC, Intel Xeon).", "search for the step's paths with the learned potential PET-MAD and D3(BJ) (156 atoms): 9,897 s on 16 vCPUs (Intel Xeon).", "searches for saddles and their ends with a learned potential, and not DFT, 3 runs (156 atoms): 29 to 554 s each on one shared H100.", "turning groups about their bonds, with no energies: 3 s on 4 vCPUs (AMD EPYC).", "r²SCAN+rVV10 search for saddles and their ends in our DFT code, with the learned potential PET-MAD choosing the steps (156 atoms): 1,736 s on 16 vCPUs (AMD EPYC).", "rev-vdW-DF2 single point in our DFT code, with a search for lower electronic states, 2 runs (151 to 152 atoms): 49 to 59 s each on 16 vCPUs (AMD EPYC).", "RPBE single point in our DFT code, with a search for lower electronic states, 2 runs (151 to 152 atoms): 38 to 41 s each on 16 vCPUs (AMD EPYC).", "HSE06-D3(BJ) single point in our DFT code, with a search for lower electronic states (151 atoms): 13 s on one H200.", "ωB97M-V single point in our DFT code, with a search for lower electronic states, 2 runs (151 to 152 atoms): 30 to 32 s each on one H200.", "rev-vdW-DF2 single point of a molecule in our DFT code, with a search for lower electronic states, 2 runs (4 to 5 atoms): 11 to 17 s each on 8 vCPUs (AMD EPYC, Intel Xeon).", "RPBE single point of a molecule in our DFT code, with a search for lower electronic states, 2 runs (4 to 5 atoms): 7 to 12 s each on 8 vCPUs (AMD EPYC).", "HSE06-D3(BJ) single point of a molecule in our DFT code, with a search for lower electronic states, 2 runs (4 to 5 atoms): 15 to 17 s each on 8 vCPUs (AMD EPYC, Intel Xeon).", "ωB97M-V single point of a molecule in our DFT code, with a search for lower electronic states, 2 runs (4 to 5 atoms): 38 to 56 s each on 8 vCPUs (AMD EPYC).", "HSE06-D3(BJ) single point in our DFT code, with a search for lower electronic states (152 atoms): 15 s on one H100.", "rev-vdW-DF2 single points on 6 structures in our DFT code, with a search for lower electronic states (156 atoms): 303 s on 16 vCPUs (AMD EPYC).", "RPBE single points on 6 structures in our DFT code, with a search for lower electronic states (156 atoms): 246 s on 16 vCPUs (AMD EPYC).", "HSE06-D3(BJ) single points on 6 structures in our DFT code, with a search for lower electronic states (156 atoms): 98 s on one H200.", "ωB97M-V single points on 6 structures in our DFT code, with a search for lower electronic states (156 atoms): 163 s on one H200.", "r²SCAN+rVV10 force constants by finite differences in our DFT code, 7 runs (151 to 156 atoms): 582 to 1,032 s each on 16 vCPUs (AMD EPYC).", "r²SCAN+rVV10 force constants by finite differences in our DFT code, 2 runs (4 to 5 atoms): 47 to 97 s each on 8 vCPUs (AMD EPYC)."]}